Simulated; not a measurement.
{"formula": "ZnBeTe2", "space_group": "Pmn2_1", "property": "point defect", "of": {"defect": "Te on Zn's site"}, "method": {"name": "r²SCAN+rVV10 supercell at one k-point, searched from several starting structures in PBEsol, corrected for its size, and set against HSE06's band edges", "program": "VASP 6.6.1, with our DFT code for the band edges and the permittivity, and pydefect 0.10.1 for the correction"}, "notes": ["Charges from +4 to −2 were calculated, in a supercell of 48 atoms whose images lie 10.2 Å apart. There, at one mean-value k-point, away from Γ, VASP relaxed 29 defect structures with PBEsol, and then, with r²SCAN+rVV10, the best at each charge that the defect held. A relaxation stops, often at its first step in the second functional, once it is predicted to gain under 4 meV more in the first or 8 meV in the second, and that gain is counted. One that runs out of steps may have up to 50 meV left. The size correction (after Kumagai and Oba) uses a static permittivity of 9.2 to 9.4 by axis.", "The remaining notes are on the crystal's structure and ground state.", "The gap in r²SCAN+rVV10 is typically 20 to 30% too narrow, by our tests.", "With spin–orbit coupling a gap in r²SCAN+rVV10 is usually too narrow, so it needn't be nearer the real one than the gap without."], "caution": "Some of these results are doubtful; see the notes after them.", "structure": {"cell": {"a": 4.134, "b": 8.298, "c": 5.859}, "sites": [["Zn", "2a", 0, 0.1342, 0], ["Be", "2a", 0, 0.6169, 0.0014], ["Te", "2a", 0, 0.3887, 0.2672], ["Te", "2a", 0, 0.8625, 0.229]], "relaxed_in": "r²SCAN+rVV10", "starting_structure": "a calculated one from the Alexandria database"}, "values": {"host_band_gap_eV": 2.63, "stable_charges": [2, 1, 0, -1, -2], "transition_levels": [{"charges": "+2/+1", "above_valence_band_eV": 0.17, "below_conduction_band_eV": 2.45}, {"charges": "+1/0", "above_valence_band_eV": 0.54, "below_conduction_band_eV": 2.09}, {"charges": "0/-1", "above_valence_band_eV": 1.44, "below_conduction_band_eV": 1.18}, {"charges": "-1/-2", "above_valence_band_eV": 1.7, "below_conduction_band_eV": 0.93}], "formation_energy_with_fermi_level_at_valence_band_top_eV": {"+2": 1.68, "+1": 1.86, "0": 2.4, "-1": 3.84, "-2": 5.54}, "formation_energy_with_fermi_level_in_mid_gap_eV": 2.4, "growth_for_these_energies": {"favours_the_defect": "most", "chemical_potentials_from_elements_at_0_K_eV": {"Te": 0.0, "Zn": -1.07}, "in_equilibrium_with": ["the phases into which the crystal would decompose, in its place", "elemental Te", "solid ZnTe from the Materials Project"]}, "opposite_growth": {"chemical_potentials_from_elements_at_0_K_eV": {"Te": -0.92, "Zn": -0.15}, "in_equilibrium_with": ["the phases into which the crystal would decompose, in its place", "elemental Be", "solid BeTe from the Materials Project", "solid ZnTe from the Materials Project"], "adds_to_formation_energy_eV": 1.85}, "unpaired_electrons": {"+2": 0, "+1": 1, "0": 0, "-1": 1, "-2": 0}, "capture_of_a_carrier": {"charge_before": -1, "captures": "hole", "zero_phonon_line_eV": 1.44, "relaxation_energy_eV": 0.7, "mean_phonon_energy_meV": null, "huang_rhys_factor": null, "classical_barrier_to_nonradiative_capture_eV": null, "emission_peak_if_radiative_eV": 0.74, "emission_width_at_300_K_eV": 0.45}}, "ground_state": {"method": "r²SCAN+rVV10", "program": "our DFT code", "energy_above_hull_meV_per_atom": 13, "magnetic_order": "none"}, "notes_on_the_results": {"notes": ["Aligned by the mean electrostatic potential, HSE06's valence-band top lies 0.27 eV below r²SCAN+rVV10's, and its conduction-band bottom 0.17 eV above r²SCAN+rVV10's, whose gap is 2.19 eV with the supercell's settings. These values leave out spin–orbit coupling, which narrows the ground state's gap by 0.25 eV. Unless it is said below, a deep level stays put while those edges move, so its depth changes by that edge's shift.", "At a charge of +2, it has 4 Te at 2.89 to 2.98 Å, where Zn had 4 Te at 2.62 Å. At a charge of +1, with one unpaired electron and 76% of the atoms' spin on two Te, it has 4 Te at 2.84 to 3.31 Å, where Zn had 4 Te at 2.62 Å, and lies 0.5 Å off the site. At a charge of 0, it has 3 Te at 2.84 to 2.93 Å, where Zn had 4 Te at 2.62 Å (of which 1 Te is now 3.63 Å away), and lies 1.0 Å off the site. At a charge of −1, with one unpaired electron and 71% of the atoms' spin on two Te, it has 1 Zn at 2.73 Å and 3 Te at 2.75 to 3.19 Å, where Zn had 4 Te at 2.62 Å (of which 1 Te is now 3.57 Å away), and lies 1.3 Å off the site, and one Te atom has moved 1.0 Å away from the defect's site. At a charge of −2, it has 1 Zn at 2.59 Å and 2 Te at 2.70 to 3.08 Å, where Zn had 4 Te at 2.62 Å (of which 2 Te are now 3.47 to 3.61 Å away), and lies 1.5 Å off the site, and one Te atom has moved 1.1 Å away from the defect's site.", "These energies put the crystal 13 meV per atom above its competing phases of other formulas, which is within the functional's error, so it is taken as level with them, which narrows the chemical potentials' range or fixes them.", "At a charge of −1 the defect can capture a hole from the valence-band top, which frees 1.44 eV. The atoms then rearrange, by 21.9 amu^½ Å in mass-weighted distance, and give 0.70 eV to phonons, so the emission peaks at 0.74 eV. Of that relaxation, 0.05 eV is the correction for the cell's size, mostly for the ions' polarisation beyond it. The motion and its forces are only those within the cell. An atom moves by 1.5 Å or more, so that distance is too long if a like site lies nearer. By the forces that set off that motion, the phonons' mean energy is 12 meV, and so the Huang–Rhys factor is 59. That makes the band 0.21 eV wide at half its height in the cold, and 0.45 eV at 300 K. The two states' parabolas cross 0.20 eV up, which is the classical barrier to capture without light. Any error in HSE06's gap passes into these energies. One pair of parabolas doesn't describe so long a move, so the phonons' energy, the Huang–Rhys factor and the barrier can't be trusted. In our tests in GaN, this method's emission peaks were 0.15 to 0.9 eV too low.", "That near the valence-band top, and at so high a charge, (+2/+1) may not lie in the gap at all, given the error of the correction for the cell's size.", "With the Fermi level at the valence-band top, the formation energy is 4.09 eV at a charge of +4 and 2.70 eV at +3. By these runs those charges are never stable, and in a larger cell the defect may not keep them.", "The level (+2/+1) lies inside r²SCAN's own valence band, and would leave the gap if it moved with that edge to HSE06's. Only the nearest neighbours are listed, so longer bonds may be left out. HSE06 often makes so wide a gap too narrow, by a few tenths of an eV or, in the widest, by over 2 eV, so levels may lie further from one edge or both than is given, and one just inside the true gap may be missed. The edges' error also passes into the formation energies of charged states, and of those with a shallow or localised carrier."], "on_the_method": {"known_error": "This sort of defect wasn't checked systematically, but donors' levels deeper than 0.1 eV were 0.4 eV from measured ones on average, and anion vacancies' 0.6 eV; formation energies were 0.5 eV off for Schottky and Frenkel pairs, nearly all in halides, and a like calculation of neutral oxygen vacancies was 0.8 eV off."}}, "run_times": {"this_property": ["Our DFT code, r²SCAN single point, 2 runs (8 atoms): 7 s (48 k-points) and 15 s (210 k-points) on 4 vCPUs (AMD EPYC).", "Our DFT code, r²SCAN single point with band energies, 2 runs (8 atoms, 48 k-points): 13 s (bands at 18 k-points) and 26 s (bands at 87 k-points) on 4 vCPUs (AMD EPYC).", "Our DFT code, HSE06 single point with band energies (8 atoms, 64 k-points, bands at 1 k-point): 46 s on 16 vCPUs (Intel Xeon).", "Our DFT code, r²SCAN single point with band energies (8 atoms, 108 k-points, bands at 4 k-points): 11 s on 4 vCPUs (Intel Xeon).", "Our DFT code, r²SCAN DFPT Γ-point phonons, permittivity and Born charges with their ground state (8 atoms, 80 k-points, 350-point k-mesh for the density and further k-points of its own for the field's response): 74 s on 16 vCPUs (Intel Xeon).", "pydefect, finite-size charge corrections, 30 runs: 1 to 3 s each on 4 vCPUs (AMD EPYC), summing to 68 s.", "Its runs, timed or not, include those on the perfect crystal, and any on an element, but not those behind its hull of competing phases."]}}